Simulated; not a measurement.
{"step": "PtI2* → PtI* + I*", "face": "PtSi(011)", "about": "Part of a network of reactions for the thermal atomic layer deposition of PtSi on itself. The slab was cut from the crystal at rev-vdW-DF2's lattice (a = 5.657, b = 3.626, c = 5.967 Å), and is 8.2 Å thick, with its lowest 50% of atoms held and Si outermost. In rev-vdW-DF2 it had the lowest surface energy of 37 endings of 9 low-index faces that aren't polar, each in its smallest cell, at chemical potentials midway between those of the film's equilibria with its two neighbouring solids. In rev-vdW-DF2's tests of this slab with Cl, CO and an adatom, a finer k-mesh than the energies' moved an energy of adsorption by up to 0.02 eV (1.4%), and more held layers by 0.11 eV (9.7%), where the percentages are of those energies' mean size.", "method": "Plane-wave PAW DFT in our DFT code. rev-vdW-DF2 made the structures and vibrations, from starts that learned potentials proposed, and r²SCAN+rVV10, optB88-vdW and RPBE are single points on those structures. optB88-vdW is close kin to rev-vdW-DF2, so their agreement shows little, and RPBE has no dispersion, so it binds large fragments too weakly. A star marks what is adsorbed. Each fragment is alone in its cell on a clean face, where a film that grows is crowded and rough. Energies are electronic, with no zero-point energy unless they say so. The slab is Pt48Si48, with its lowest 48 atoms held, in a cell of 1.58 nm² by 25 Å, with a dipole correction. Its k-mesh is 2×2 shifted for structures and 2×2 shifted for energies, which are extrapolated from a Gaussian smearing of 0.2 eV. Each energy had a search for lower electronic states. rev-vdW-DF2's also tested for a magnet, and the other methods have spin only where it found one. Wavenumbers are with the slab held still, so by the reduced mass the stretch of a bond to one of its atoms is too low, by up to about half where that atom is much the lighter. Reactants and products are each at their lowest found, and apart, from runs that aren't among those timed here. Atoms count as bonded within 1.22 times the sum of their covalent radii plus 0.1 Å, and hollows of different stacking aren't told apart.", "search": "The learned potential PET-MAD began 18 scans and 40 guesses with the bonds half made, and refined the lowest, which it also tried at 24 other places. Another learned potential climbed from 32 copies of the lowest tops. DFT tried 4 of the lowest paths, and a lower one may exist. Moves between sites and conformers are taken to be faster than the step. One calculator jumped between all these structures, which is the likely cause of any warning on its trajectory's energy.", "known_errors": ["Against 15 barriers of small molecules on Ru, Rh, Ir and NiAl, derived from measurements (three are those of functionals that match molecular beams, one of them RPBE), the mean absolute error was 0.41 eV (46% of the mean size) in rev-vdW-DF2, 0.50 (55%) in r²SCAN+rVV10, 0.35 (39%) in optB88-vdW and 0.16 (18%) in RPBE. On average rev-vdW-DF2 put the 7 from the gas 0.56 eV (77%) too low, the 5 splittings on the surface 0.29 eV (31%) too low and the 3 recombinations 0.28 eV (22%) too high. In rev-vdW-DF2, 29 differences between them of over 0.2 eV (0.87 on average) were 58% off, and 86% had the right sign. So rev-vdW-DF2 missed our pass mark (0.2 eV and 25%, with differences under 50% off and 85% right in sign). RPBE met it. Trends between faces are barely tested. No measured case had a halogen, a precursor or a large ligand, or was on Mo or a silicide.", "In all 26 whole reactions that were checked against tabulated enthalpies (of metal halides, carbonyls and RuO₄), all four methods put the way from the gaseous precursor to the film too far uphill, by a mean 1.6 to 1.9 eV a molecule (47% to 57% of the mean size). Their spread doesn't show this error, and how it's shared among the steps is unknown.", "A random 162 steps were searched again on PET-MAD alone, about three times as hard and from another seed. In rev-vdW-DF2 its top was over 0.1 eV lower (about 14% of a typical barrier) in 24, and that much higher in 11. Only 10 of the lower ones were converged saddles that lead to the products, and those were at most 0.5 eV lower.", "As a test of the program alone, VASP made r²SCAN+rVV10 single points on the same structures for 1099 steps of smaller fragments without spin. Its barriers differed from our DFT code's by a mean 0.004 eV (0.6% of their mean size), and by at most 0.03."], "outcome": "The top is a saddle that was converged on DFT's forces, with a negative curvature along its mode. DFT relaxations from its two sides gave the structures before and after it. Those could stop at 0.05 eV/Å, so either may be a shelf and no true minimum.", "top_above_the_reactants_eV": {"rev-vdW-DF2": 0.23, "r²SCAN+rVV10": 0.23, "optB88-vdW": 0.28, "RPBE": 0.19, "range": "0.09 eV, 39% of their mean size (0.05 eV without RPBE)"}, "reaction_energy_eV": {"rev-vdW-DF2": -0.06, "r²SCAN+rVV10": -0.09, "optB88-vdW": -0.05, "RPBE": -0.48, "range": "0.43 eV, 253% of their mean size (0.04 eV without RPBE)", "signs": "agree"}, "rates": {"about": "By transition-state theory, at kT/h over the highest in free energy of the top and the two sides, with no tunnelling, diffusion or count of equivalent paths. Where two fragments meet, a constant is per site, and is to be multiplied by both coverages. The adsorbate's atoms vibrate harmonically on a rigid slab, with imaginary modes and those under 50 cm⁻¹ raised to that, which understates the entropy of what is loosely bound.", "°C": [200, 300, 400], "forward": {"rev-vdW-DF2_zero_point_change_to_the_top_eV": -0.01, "rev-vdW-DF2_prefactor_over_the_top_at_300_°C_per_s": "3.8e+12", "log10_rate_constant_per_s": {"rev-vdW-DF2": [10.2, 10.7, 10.9], "r²SCAN+rVV10": [10.2, 10.6, 10.9], "optB88-vdW": [9.7, 10.2, 10.6], "RPBE": [10.7, 11.0, 11.2], "range": [1.0, 0.8, 0.6], "range_without_RPBE": [0.5, 0.5, 0.3]}}, "backward": {"rev-vdW-DF2_zero_point_change_to_the_top_eV": -0.01, "rev-vdW-DF2_prefactor_over_the_top_at_300_°C_per_s": "2.5e+12", "log10_rate_constant_per_s": {"rev-vdW-DF2": [9.4, 10.0, 10.3], "r²SCAN+rVV10": [9.1, 9.7, 10.1], "optB88-vdW": [9.0, 9.6, 10.0], "RPBE": [5.4, 6.6, 7.5], "range": [4.0, 3.4, 2.8], "range_without_RPBE": [0.4, 0.4, 0.3]}}}, "in_rev-vdW-DF2": {"apart": {"PtI2*": "Pt to 2 Pt and 1 Si; I to 1 Si (×2)", "PtI*": "Pt to 2 Pt and 2 Si", "I*": "I to 1 Si"}, "along_the_path": {"before": {"eV_against_the_top_on_the_structures_mesh": -0.06, "parting_Pt1–I2_Å": 2.84, "bonded": "Pt to 3 Pt and 2 Si; I to 1 Si (×2)"}, "top": {"eV_against_the_top_on_the_structures_mesh": 0.0, "parting_Pt1–I2_Å": 3.44, "bonded": "Pt to 4 Pt and 2 Si; I to 1 Si (×2)"}, "after": {"eV_against_the_top_on_the_structures_mesh": -0.08, "parting_Pt1–I2_Å": 4.55, "bonded": "Pt to 4 Pt and 2 Si; I to 1 Si (×2)"}}, "at_the_top": {"bonds_to_the_slab_Å": {"Pt1–Si(s)": [2.34, 2.63], "Pt1–Pt(s)": [2.79, 2.93, 3.0, 3.06], "I2–Si(s)": [2.52], "I3–Si(s)": [2.72]}, "own_bonds_Å": {"Pt1–I3": 2.67}, "bader_charge_e": -1.08, "bader_charges_e": {"Pt1": -0.53, "I2": -0.38, "I3": -0.18}, "work_function_eV": {"clean": 5.07, "with_it": 4.99}, "d_band_centre_of_the_bonded_atoms_when_clean_eV": -3.4, "largest_move_of_a_slab_atom_Å": 0.08, "wavenumbers_cm-1": "27i 25 38 46 50 77 107 132 159", "structure_Å": "Pt1 0.00 0.00 0.73; I2 2.54 -1.61 2.40; I3 -1.64 0.76 2.69; Si(s) -0.14 0.03 -1.89; Pt(s) 0.71 -2.16 -1.12; Pt(s) 0.05 2.39 -1.19; Pt(s) 2.19 0.33 -0.97; Pt(s) -2.14 -1.19 -1.01; Si(s) -1.90 1.15 0.02; Si(s) 2.96 -1.84 -0.07"}}, "run_times": ["a search for a fragment's poses with the learned potential PET-MAD (99 atoms): 427 s on 16 vCPUs (Intel Xeon).", "a search for a step's saddles with the learned potential PET-MAD (99 atoms): 986 s on 16 vCPUs (AMD EPYC).", "rev-vdW-DF2 search for a saddle and its ends in our DFT code, with the learned potential PET-MAD choosing the steps, 2 runs (99 atoms): 476 to 760 s each on 16 vCPUs (AMD EPYC).", "rev-vdW-DF2 relaxation of a slab in our DFT code (96 atoms): 43 s on 16 vCPUs (AMD EPYC).", "rev-vdW-DF2 single point on a slab in our DFT code, with a search for lower electronic states, 3 runs (96 to 99 atoms): 25 to 323 s each on 16 vCPUs (AMD EPYC, Intel Xeon).", "r²SCAN+rVV10 single point on a slab in our DFT code, with a search for lower electronic states, 2 runs (96 to 99 atoms): 137 to 259 s each on 16 vCPUs (AMD EPYC, Intel Xeon).", "optB88-vdW single point on a slab in our DFT code, with a search for lower electronic states, 2 runs (96 to 99 atoms): 42 to 220 s each on 16 vCPUs (AMD EPYC, Intel Xeon).", "RPBE single point on a slab in our DFT code, with a search for lower electronic states, 2 runs (96 to 99 atoms): 25 s each on 16 vCPUs (AMD EPYC).", "searches for saddles and their ends with a learned potential, and not DFT (99 atoms): 20 s on one shared H100.", "rev-vdW-DF2 force constants of an adsorbate by finite differences in our DFT code (99 atoms): 517 s on 16 vCPUs (Intel Xeon)."]}